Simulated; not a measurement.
{"formula": "BiAuS2", "space_group": "Cm", "property": "refractive index and optical absorption", "method": {"name": "r²SCAN+rVV10 by independent particles, moved to HSE06's gap, without excitons, local fields, phonons or spin–orbit coupling", "program": "dft", "known_error": "In our tests on 54 crystals with direct gaps over 1.2 eV, it missed the refractive index measured below the gap by 3% on average, while Abbe numbers were about a quarter too high, and absorption near the edge was often only half the measured."}, "notes": ["If p, d or f levels of Bi and Au form a band edge, spin–orbit coupling mixes them, which can shrink the spread between polarisations.", "The onsets share the error of HSE06's gap. In our tests on 56 compounds of Tl, Pb or Bi, HSE06 without spin–orbit coupling missed the measured gap by 0.5 eV on average, and was usually too wide.", "Coordinates of k are in the reciprocal axes of the conventional cell.", "The remaining notes are on the crystal's structure and ground state.", "Without spin–orbit coupling, the gap in r²SCAN+rVV10 of a compound of Pb, Bi or Po can be far wider than the real one, as it is in PbTe and Bi₂Te₃.", "With spin–orbit coupling a gap in r²SCAN+rVV10 is usually too narrow, so it needn't be nearer the real one than the gap without."], "caution": "Some of these results are doubtful; see the notes after them.", "structure": {"cell": {"a": 12.49, "b": 7.554, "c": 4.172, "beta": 98.77}, "sites": [["Bi", "2a", 0, 0, 0], ["Bi", "2a", 0.4176, 0, 0.0105], ["Au", "4b", 0.162, 0.2574, 0.3761], ["S", "2a", 0.1739, 0, 0.6976], ["S", "2a", 0.6329, 0, 0.0329], ["S", "4b", 0.3971, 0.2639, 0.596]], "relaxed_in": "r²SCAN+rVV10", "starting_structure": "a calculated one from the Alexandria database"}, "values": {"refractive_index_at_long_wavelengths": 3.33, "electronic_permittivity": 11.1, "refractive_index_at_589_nm": 4.24, "refractive_index_at_589_nm_by_polarisation": {"at 36° from c": 3.71, "along b": 4.35, "at 45° from a": 4.6}, "birefringence_at_long_wavelengths": 0.467, "birefringence_at_589_nm": 0.892, "abbe_number": null, "onset_of_direct_absorption_at_1_per_μm_eV": 1.75, "onset_above_band_gap_eV": 0.19, "onset_of_direct_absorption_at_10_per_μm_eV": 2.16, "direct_absorption_at_589_nm_per_μm": 8.1, "efficiency_of_an_ideal_solar_cell_0.5_μm_thick_by_direct_absorption_percent": 24.1}, "ground_state": {"method": "r²SCAN+rVV10", "program": "dft", "energy_above_hull_meV_per_atom": 69, "magnetic_order": "none"}, "notes_on_the_results": {"notes": ["Every transition is moved up by 0.41 eV, which makes the least direct gap 1.72 eV, as in HSE06. The band gap in HSE06 is 1.56 eV, and without phonons nothing is absorbed between the two.", "The transition across r²SCAN+rVV10's least direct gap, at a point near k = (0, 0.19, 0), is allowed: its Kane energy 2|p|²/m is 1.80 eV, as a mean over polarisations.", "Some polarisation reaches 1 per μm at 1.72 eV, and at 1.90 eV all of them do, a spread of 0.17 eV. The first polarisation lies perpendicular to the bc plane and the last along c, 89° apart.", "Up to 9 eV, the mean ε₂, smoothed by 0.1 eV, has peaks of 14 at 2.9 eV and 15 at 3.6 eV.", "Light of 589 nm lies above the direct gap, so the index there is the real part of a complex one, which we haven't tested and which can change fast with the wavelength. The mean index rises by 0.3504 from 656 to 486 nm, for an Abbe number of 9.2, which doesn't count, since the crystal absorbs at or near those wavelengths.", "Sunlight (AM1.5G) offers 27.1 mA/cm² above the band gap of 1.56 eV, of which a film 500 nm thick on a mirror, with no reflection at its front, absorbs 20.9 by direct transitions. With only the radiative loss of a perfect absorber with that gap, a film's efficiency would be 24.1%.", "Spin–orbit coupling, which is left out, narrows the least direct gap by 0.52 eV, and may move the onsets by as much. The absorption at 589 nm could then be much stronger. A solar cell's efficiency could be far from this one.", "The remaining notes are on the crystal's structure and ground state.", "Another structure of this formula, one built by analogy with a form of AgBiS₂, in space group P3_221, lies 13 meV per atom below the crystal."]}, "run_times": {"this_property": ["HSE06 single point with band energies (8 atoms, 105 k-points, bands at 12 k-points): 39 s on 16 vCPUs (AMD EPYC).", "r²SCAN+rVV10 single point with independent-particle optics (8 atoms, 96 k-points, 24-point k-mesh for the optics, 83 bands, k·p interpolation between the k-points): 46 s on 4 vCPUs (AMD EPYC).", "r²SCAN+rVV10 single point with independent-particle optics (8 atoms, 96 k-points, 1 k-point for the optics, 13 empty bands): 30 s on 4 vCPUs (AMD EPYC).", "Together these used 15 vCPU-minutes."]}}